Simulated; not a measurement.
{"formula": "LaY7O12", "space_group": "C2/c", "property": "point defect", "of": {"defect": "interstitial H"}, "method": {"name": "DD-RSH-CAM supercell at one k-point, with the atoms held where r²SCAN left them after a search in PBEsol, and corrected for its size", "program": "VASP 6.6.1, with our DFT code for the band gap and the permittivities, and pydefect 0.10.1 for the correction", "known_error": "Hydrogen's levels were 0.13 eV from measured ones on average in eight semiconductors, though in wide gaps it came out deep where a shallow state is also seen."}, "notes": ["Charges from +1 to −1 were calculated, in a supercell of 80 atoms whose images lie 10.7 Å apart. There, at one mean-value k-point, away from Γ, VASP relaxed eleven defect structures with PBEsol, and then, with r²SCAN, the best at each charge that the defect held. A relaxation stops, often at its first step in the second functional, once it is predicted to gain under 4 meV more in the first or 8 meV in the second, and that gain is counted. One that runs out of steps may have up to 50 meV left. The size correction (after Kumagai and Oba) uses a static permittivity of 13.7 to 13.8 by axis.", "Only its likeliest places were calculated, so a lower one may have been missed. Only the nearest neighbours are listed, so longer bonds may be left out.", "In our tests on nine oxides of Zn, Cd or main-group metals, DD-RSH-CAM's gap was always wider than the measured one, by 0.7 eV on average. So this gap may be too wide, and levels may lie nearer one edge or both than is given.", "The remaining notes are on the crystal's structure and ground state.", "The gap in r²SCAN is typically 20 to 30% too narrow, by our tests."], "caution": "Some of these results are doubtful; see the notes after them.", "values": {"host_band_gap_eV": 6.92, "stable_charges": null, "transition_levels": [{"charges": "+1/-1", "above_valence_band_eV": null, "below_conduction_band_eV": null}]}, "structure": {"cell": {"a": 15.083, "b": 10.706, "c": 10.697, "beta": 134.75}, "sites": [["La", "4a", 0, 0, 0], ["Y", "4b", 0, 0.5, 0], ["Y", "4e", 0, 0.2235, 0.25], ["Y", "4e", 0, 0.7151, 0.25], ["Y", "8f", 0.2194, 0.2513, 0.721], ["Y", "8f", 0.2463, 0.4982, 0.5269], ["O", "8f", 0.0967, 0.3718, 0.4577], ["O", "8f", 0.1067, 0.1333, 0.7555], ["O", "8f", 0.1278, 0.3584, 0.0296], ["O", "8f", 0.1333, 0.1453, 0.2381], ["O", "8f", 0.1407, 0.404, 0.7699], ["O", "8f", 0.1463, 0.107, 0.5146]], "relaxed_in": "r²SCAN", "starting_structure": "an ordered model of a disordered alloy, made by putting other elements into a structure from the Materials Project or the Crystallography Open Database and relaxing it with the learned potential PET-OMat"}, "ground_state": {"method": "r²SCAN", "program": "our DFT code", "energy_above_hull_meV_per_atom": 13, "magnetic_order": "none"}, "notes_on_the_results": {"notes": ["VASP then ran DD-RSH-CAM on two of the defect's structures and on the perfect cell, with the atoms held. Those are the states that were stable in r²SCAN or might become so, and the hybrid hasn't tested any other charge. The valence-band top is the perfect cell's highest level, moved by r²SCAN's step from its k-point to the true top, and the gap of 6.9 eV is DD-RSH-CAM's by our DFT code. DD-RSH-CAM's share of exact exchange falls from 100% at short range to 26% at long range, which is the inverse of the crystal's electronic permittivity, and is half way between at 0.3 Å.", "As the Fermi level rises through the gap, the defect's charge seems to go from +1 to −1. (+1/−1) isn't settled: at a charge of 0, the search for a trapped electron found only one that has at most a quarter of its orbital on any one atom, and whose depth this method can't give. Such a carrier can still be a small polaron that one atom shares with its neighbours. By r²SCAN or r²SCAN+rVV10, with the self-interaction taken out, most that we examined had over two thirds of their orbital on seven atoms. Whatever that state's energy, the charges +1 and −1 cross 4.43 eV above the valence-band top and 2.50 eV below the conduction-band bottom, so the donor level is at least that deep. The charge of −1 may not be stable at all, since the state at a charge of 0 may lie lower.", "Counting from the valence-band top, the study from r²SCAN's energies, in HSE06's gap of 5.6 eV, has (+1/−1) unsettled at 3.27 eV.", "At a charge of +1, it has 1 O at 1.00 Å. At a charge of −1, it has 3 Y at 2.29 to 2.34 Å, 1 La at 2.39 Å and 6 O at 2.50 to 2.68 Å.", "Much of the conduction-band bottom lies on La, whose 4f levels r²SCAN misplaces, so the defect's levels are less sure than usual."]}, "run_times": {"this_property": ["Our DFT code, r²SCAN DFPT permittivity and Born charges with their ground state (40 atoms, 24 k-points, further k-points of its own for the field's response): 39 s on 16 vCPUs (AMD EPYC).", "Our DFT code, RPA@r²SCAN dielectric matrix at one q-point with its ground state (40 atoms, 1 k-point, 2,559 empty bands, 100 eV screening cutoff): 77 s on 16 vCPUs (AMD EPYC).", "Our DFT code, DD-RSH-CAM single point (40 atoms, 2×2×2 k-mesh): 3.0 min on 16 vCPUs (AMD EPYC).", "Our DFT code, DD-RSH-CAM's screened stand-in single point with band energies (40 atoms, 2×2×2 k-mesh, bands at 3 k-points): 4.9 min on 16 vCPUs (AMD EPYC).", "Our DFT code, r²SCAN single point (40 atoms, 24 k-points): 9 s on 16 vCPUs (AMD EPYC).", "Our DFT code, HSE06 single point with band energies (40 atoms, 2×2×2 k-mesh, bands at 3 k-points): 4.6 min on 16 vCPUs (AMD EPYC).", "Our DFT code, r²SCAN single point with band energies (40 atoms, 32 k-points, bands at 4 k-points): 17 s on 16 vCPUs (AMD EPYC).", "Our DFT code, r²SCAN DFPT Γ-point phonons, permittivity and Born charges with their ground state (40 atoms, 24 k-points, further k-points of its own for the field's response): 3.0 min on 16 vCPUs (AMD EPYC).", "pydefect, finite-size charge corrections, 21 runs: 2 to 4 s each on 4 vCPUs, summing to 54 s.", "Its runs, timed or not, include those on the perfect crystal, and the semilocal search for the defect's structures."]}}